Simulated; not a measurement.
{"material": "amorphous C₇₆H₁₄B₁₀ at 1.926 g/cm³", "nominal_atomic_percent": {"B": 10.0, "C": 76.0, "H": 14.0}, "how_its_cells_were_made": "Learned potentials (NEPs) cooled 6 melts of about 109 atoms (starting temperature 4000 K) at 35 to 140 K/ps, at the stated density. Of several coolings of each, the amorphous one of lowest energy was annealed by the learned potential PET-MAD. The amorphous ones were 4 from NEP89. VASP, in r²SCAN+rVV10 without spin, then relaxed each glass's atoms at 0 K. Springs hindered gas molecules from forming while it was hot. The density is an input. So fast a quench leaves far more dangling bonds than a real film has, and the composition may really crystallise or unmix.", "cell": "Number 1 of 4. One cell's values scatter about the glass's.", "atoms_in_the_cell": {"B": 11, "C": 83, "H": 15}, "structure": {"method": "A learned potential's quench, last relaxed in r²SCAN+rVV10 by our DFT code.", "cubic_cell_side_angstrom": 9.916, "positions_angstrom": {"B": [[5.35, 1.43, 9.8], [5.59, 6.08, 6.38], [8.72, 6.21, 5.14], [6.57, 2.13, 2.12], [1.27, 4.2, 4.59], [1.45, 3.42, 9.03], [3.34, 3.43, 1.14], [2.64, 4.36, 6.73], [2.88, 4.86, 2.16], [5.31, 9.58, 5.01], [1.77, 9.43, 3.64]], "C": [[7.18, 2.14, 3.54], [4.02, 4.87, 3.16], [4.82, 4.87, 9.82], [2.01, 7.83, 6.2], [0.41, 5.51, 2.32], [3.27, 7.91, 9.25], [9.02, 7.79, 7.13], [3.67, 4.53, 9.05], [3.85, 9.61, 5.3], [5.68, 7.19, 8.94], [5.26, 5.18, 7.56], [0.86, 8.07, 8.93], [8.96, 2.06, 1.92], [2.24, 9.08, 7.16], [5.37, 9.28, 2.91], [7.89, 6.63, 9.57], [4.09, 1.3, 2.37], [0.06, 3.56, 5.43], [2.67, 4.61, 5.23], [2.7, 3.8, 9.74], [4.12, 1.11, 8.86], [7.73, 2.61, 1.22], [5.13, 5.64, 5.01], [9.87, 9.81, 2.37], [5.98, 0.91, 5.51], [4.41, 0.64, 7.45], [8.07, 8.58, 3.09], [9.26, 2.36, 4.81], [8.76, 0.57, 1.94], [9.06, 5.85, 1.69], [3.84, 4.71, 7.71], [7.57, 7.54, 7.28], [0.38, 2.33, 1.24], [9.04, 2.77, 7.68], [9.58, 8.43, 8.2], [3.16, 9.6, 4.13], [6.52, 5.24, 2.91], [5.27, 4.76, 2.41], [3.51, 9.8, 6.7], [7.6, 9.71, 2.21], [0.21, 3.38, 6.91], [7.31, 6.76, 4.82], [0.7, 8.38, 4.06], [6.98, 1.65, 4.84], [1.58, 1.66, 1.86], [1.72, 6.74, 0.81], [3.95, 9.76, 2.84], [5.42, 1.28, 1.48], [1.66, 5.78, 1.83], [6.29, 5.81, 4.2], [0.79, 7.79, 5.33], [7.17, 8.0, 3.96], [5.9, 8.6, 3.99], [6.21, 0.04, 2.01], [2.16, 8.43, 8.53], [9.51, 8.65, 3.18], [8.59, 2.66, 3.43], [1.39, 3.74, 7.52], [3.9, 5.04, 4.54], [6.62, 1.91, 9.04], [0.55, 7.2, 0.13], [0.31, 4.63, 3.43], [9.56, 7.24, 5.92], [6.84, 6.97, 6.29], [4.69, 8.09, 8.94], [6.69, 1.8, 7.64], [1.22, 0.42, 2.51], [9.17, 4.77, 4.75], [7.09, 7.66, 8.74], [8.05, 2.07, 5.63], [0.31, 2.83, 9.85], [5.68, 1.15, 6.86], [7.16, 5.49, 9.47], [8.01, 5.11, 2.46], [4.76, 4.28, 1.14], [3.0, 7.16, 0.44], [9.0, 2.68, 9.09], [2.93, 2.09, 1.8], [9.14, 6.64, 0.48], [5.75, 5.67, 8.99], [8.77, 4.21, 3.43], [7.77, 2.35, 9.71], [7.92, 2.22, 6.99]], "H": [[5.86, 4.28, 7.29], [7.18, 8.7, 9.08], [4.37, 1.88, 3.28], [3.67, 2.11, 8.75], [5.04, 9.09, 8.74], [1.95, 6.95, 6.83], [9.91, 1.47, 4.77], [2.88, 7.67, 5.57], [3.83, 6.84, 1.06], [3.31, 0.53, 9.33], [7.5, 4.53, 9.79], [8.89, 8.98, 8.83], [7.77, 3.74, 1.42], [3.48, 9.2, 2.02], [1.38, 9.76, 7.06]]}}, "density": {"method": "It's an input.", "g_per_cm3": 1.93}, "pressure": {"method": "The static pressure at that density, in r²SCAN+rVV10 by our DFT code.", "known_error": "It was within 1.5 GPa of VASP's in 19 films. It depends on the quench, and isn't a prediction of a deposited film's stress.", "gpa": 0.4}, "thermal_conductivity": {"method": "Calculated by the harmonic theory of Allen and Feldman, in r²SCAN+rVV10 without spin, by our plane-wave PAW DFT code. That relaxed the cell's atoms again at its volume, to 0.003 eV/Å, and found its force constants by perturbation theory, at 500 eV and the k-point (¼, ¼, ¼). They were interpolated to 4×4×4 wavevectors. The long-ranged forces of the Born charges are left out in this cell, where the filled and empty levels at that k-point, which may be a defect's, lie within 0.5 eV, and the levels there are smeared by 0.05 eV. A mode's diffusivity sums its couplings to the others by the heat flux, and we gave that sum's delta function a Gaussian's standard deviation of 2.6 meV, which is four spacings of the lower half of the modes. The modes have Bose–Einstein statistics, and the structure is frozen at every temperature. Anharmonicity, the long free paths of sound waves, any electrons' heat and a film's interfaces are left out.", "known_error": "It failed its check, and can read far too low. For 17 films of silicon nitride, silicon and carbon at room temperature, it gave a median 0.7 of the measured value, and 0.4 to 1.0 for eight in ten. It told them apart no better than one constant does. Hydrogenated silicon came out at a third of the measured value, and a bulk diamond-like carbon at under a tenth. Three carbon films read 0.8 to 1.5 at room temperature, and 0.4 to 0.9 at 100 K.", "cautions": ["Some of these results are doubtful; see the notes after them."], "at_300_k_w_per_m_k": 1.68, "along_x_y_and_z_at_300_k_w_per_m_k": [2.29, 0.773, 1.96], "by_temperature_w_per_m_k": {"100 K": 0.464, "150 K": 0.803, "200 K": 1.13, "250 K": 1.43, "300 K": 1.68, "400 K": 2.05, "500 K": 2.3, "600 K": 2.47}, "notes_on_the_results": {"cautions": ["In this cell, halving or doubling the Gaussian changes the value at 100 K by 13%."]}}, "notes_on_the_results": {"remarks": ["2 of the 6 melts ended with crystallites or stacked layers, and are left out."]}, "run_times": ["r²SCAN+rVV10 relaxation, perturbation theory and Allen–Feldman sums in our DFT code (109 atoms): 347 s on 16 vCPUs (AMD EPYC)."]}